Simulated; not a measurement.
{"formula": "Ga2O3", "space_group": "R-3c", "property": "a dopant's or impurity's charge states, levels and formation energy", "of": {"defect": "Ag on Ga's site"}, "series": ["Guests on Ga's site in Ga2O3 (R-3c)", "Ag on Ga's site in different crystals"], "results": {"r²SCAN": {"method": {"name": "r²SCAN supercell at one k-point, searched from several starting structures in PBEsol, corrected for its size, and set against HSE06's band edges, with the energies of the states that are stable or nearly so from a larger supercell of 190 atoms", "program": "VASP 6.6.1 for the supercells and the alignment of the band edges, and our DFT code for the host's permittivities, gap in HSE06 and competing phases, with our own scripts for the search, the relaxations and the size correction", "known_error": "As it's run here, against 33 measured levels of 4d and 5d metals on a site (21 in Si or Ge), this method was 0.18 eV off on average, or 14% of the gap (35% at worst), and mostly too high, where guessing mid-gap is 26% off. Any that it didn't find in the gap (5) count as at its edge. That passed our mark. The tests of the method as it's run here weren't blind: the calculation, and our rules for which values count, were refined after results on those cases had been seen, though nothing was fitted to them. Formation energies were checked only for 8 interstitial 3d metals in Si, and were 0.43 eV (16%) from measured ones on average, and mostly too low.", "formation_energies": "They are VASP's, all lowered by 0.03 eV, which is our DFT code's difference from it on single points at a charge of 0, each with its own elements. That is because VASP's PAW files here are lighter."}, "values": {"host_band_gap_in_HSE06_eV": 4.64, "stable_charges": [2, 1, 0, -1, -2], "transition_levels": [{"charges": "+2/+1", "above_valence_band_eV": 1.16, "below_conduction_band_eV": 3.47}, {"charges": "+1/0", "above_valence_band_eV": 1.59, "below_conduction_band_eV": 3.05}, {"charges": "0/-1", "above_valence_band_eV": 2.78, "below_conduction_band_eV": 1.85}, {"charges": "-1/-2", "above_valence_band_eV": 3.39, "below_conduction_band_eV": 1.25}], "formation_energy_with_fermi_level_at_valence_band_top_eV": {"+2": -0.03, "+1": 1.14, "0": 2.73, "-1": 5.51, "-2": 8.9}, "formation_energy_with_fermi_level_in_mid_gap_eV": 2.73, "growth_for_these_energies": {"favours_the_defect": "most", "chemical_potentials_from_elements_at_0_K_eV": {"Ag": 0.0, "Ga": -3.53}, "in_equilibrium_with": ["elemental Ag", "O₂ gas at 1000 K and 1 bar"]}, "unpaired_electrons": {"+2": 0, "+1": 1, "0": 2, "-1": 1, "-2": 0}, "capture_of_a_carrier": {"charge_before": -1, "captures": "hole", "zero_phonon_line_eV": 2.78, "relaxation_energy_eV": 0.92, "mean_phonon_energy_meV": 56, "huang_rhys_factor": 16.4, "classical_barrier_to_nonradiative_capture_eV": 0.94, "emission_peak_if_radiative_eV": 1.86, "emission_width_at_300_K_eV": 0.6}}, "bader_charges": {"method": "Bader's partition of r²SCAN's density in our DFT code, on VASP's structures and spins, in units of e. They are usually much smaller than formal charges.", "by_the_cell's_charge": {"+2": {"guest": 1.55, "atom_that_it_replaces": 2.01, "nearest_neighbours": [{"element": "O", "count": 6, "mean_charge": -1.09, "in_the_perfect_crystal": -1.34}]}, "+1": {"guest": 1.4, "atom_that_it_replaces": 2.01, "nearest_neighbours": [{"element": "O", "count": 6, "mean_charge": -1.16, "in_the_perfect_crystal": -1.34}]}, "0": {"guest": 1.25, "atom_that_it_replaces": 2.01, "nearest_neighbours": [{"element": "O", "count": 6, "mean_charge": -1.23, "in_the_perfect_crystal": -1.34}]}, "−1": {"guest": 1.0, "atom_that_it_replaces": 2.01, "nearest_neighbours": [{"element": "O", "count": 6, "mean_charge": -1.29, "in_the_perfect_crystal": -1.34}]}, "−2": {"guest": 0.61, "atom_that_it_replaces": 2.01, "nearest_neighbours": [{"element": "O", "count": 4, "mean_charge": -1.32, "in_the_perfect_crystal": -1.34}]}}}, "second_code": {"method": "Our DFT code repeated the stable states in r²SCAN as single points on VASP's structures and spins, with its own PAW files and its own energies of the elements. It then searched each for a lower electronic state, with the spin free and the atoms held. The structures, the band edges, any change in a larger supercell and any hydrogen-like estimate are taken from the first calculation, so those aren't checked.", "levels_above_valence_band": {"(+2/+1)": {"VASP_eV": 1.16, "dft_eV": 1.19, "difference_as_percent_of_the_gap": 0.6}, "(+1/0)": {"VASP_eV": 1.59, "dft_eV": 1.59, "difference_as_percent_of_the_gap": 0.1}, "(0/−1)": {"VASP_eV": 2.78, "dft_eV": 2.75, "difference_as_percent_of_the_gap": -0.8}, "(−1/−2)": {"VASP_eV": 3.39, "dft_eV": 3.33, "difference_as_percent_of_the_gap": -1.3}}, "formation_energy_from_the_elements_in_mid_gap": {"VASP_eV": 6.28, "dft_eV": 6.25, "difference_as_percent": -0.4}, "search_by_charge": {"+2": "It found no state more than 0.05 eV lower.", "+1": "It found no state more than 0.05 eV lower.", "0": "It found no state more than 0.05 eV lower.", "−1": "It found no state more than 0.05 eV lower.", "−2": "It found no state more than 0.05 eV lower."}}, "g0w0": {"method": "Our DFT code ran G₀W₀ from r²SCAN, without spin–orbit coupling, on the host's own cell, with a k-mesh of 3×3×3, and on the defect's closed shells, with the supercell's 80 sites and one k-point. A closed shell's quasiparticle gives the level with the atoms held, and our own code corrects that for the cell's size, taking its charge as a point. VASP's energy of the relaxation that follows is added where an electron leaves, and subtracted where one arrives. A level that takes several electrons at once is the mean of its steps. These levels weren't converged in the cell's size or checked against measurements, and a d or f level can depend strongly on the functional from which G₀W₀ starts.", "host's_gap_eV": 5.32, "levels": {"(+2/+1)": {"r²SCAN's_level_as_percent_of_HSE06's_gap": 25, "G₀W₀'s_level_above_its_valence_band_eV": 1.14, "as_percent_of_its_gap": 21, "steps": [{"from_charge": 2, "to_charge": 1, "G₀W₀'s_level_with_the_atoms_held_eV": 1.96, "r²SCAN's_relaxation_energy_eV": 0.85, "change_in_a_larger_supercell_eV": 0.03}]}, "(−1/−2)": {"r²SCAN's_level_as_percent_of_HSE06's_gap": 73, "G₀W₀'s_level_above_its_valence_band_eV": 3.34, "as_percent_of_its_gap": 63, "steps": [{"from_charge": -2, "to_charge": -1, "G₀W₀'s_level_with_the_atoms_held_eV": 2.29, "r²SCAN's_relaxation_energy_eV": 1.2, "change_in_a_larger_supercell_eV": -0.15}]}}}}, "HSE06": {"method": {"name": "HSE06 supercell at one k-point, with the atoms relaxed from where r²SCAN left them after a search in PBEsol, and corrected for its size, with r²SCAN's changes of energy in a larger supercell of 190 atoms", "program": "Our DFT code, after the semilocal runs in VASP 6.6.1, with our own scripts for the search, the relaxations and the size correction", "known_error": "As it's run here, against 33 measured levels of 4d and 5d metals on a site (21 in Si or Ge), this method was 0.12 eV off on average, or 10% of the gap (32% at worst), and mostly too high, where guessing mid-gap is 26% off. Any that it didn't find in the gap (6) count as at its edge. That passed our mark. The tests of the method as it's run here weren't blind: the calculation, and our rules for which values count, were refined after results on those cases had been seen, though nothing was fitted to them."}, "values": {"host_band_gap_eV": 4.64, "stable_charges": [2, 1, 0, -1, -2], "transition_levels": [{"charges": "+2/+1", "above_valence_band_eV": 0.88, "below_conduction_band_eV": 3.76}, {"charges": "+1/0", "above_valence_band_eV": 1.24, "below_conduction_band_eV": 3.4}, {"charges": "0/-1", "above_valence_band_eV": 2.4, "below_conduction_band_eV": 2.23}, {"charges": "-1/-2", "above_valence_band_eV": 3.12, "below_conduction_band_eV": 1.51}], "capture_of_a_carrier": {"charge_before": -1, "captures": "hole", "zero_phonon_line_eV": 2.4, "relaxation_energy_eV": 0.96, "mean_phonon_energy_meV": 56, "huang_rhys_factor": 17.1, "classical_barrier_to_nonradiative_capture_eV": 0.55, "emission_peak_if_radiative_eV": 1.45, "emission_width_at_300_K_eV": 0.61}}}, "DD-RSH-CAM": {"method": {"name": "DD-RSH-CAM supercell at one k-point, with the atoms relaxed from where r²SCAN left them after a search in PBEsol, and corrected for its size, with r²SCAN's changes of energy in a larger supercell of 190 atoms", "program": "Our DFT code, after the semilocal runs in VASP 6.6.1, with our own scripts for the search, the relaxations and the size correction", "known_error": "As it's run here, against 31 measured levels of 4d and 5d metals on a site (21 in Si or Ge), this method was 0.17 eV off on average, or 13% of the gap (32% at worst), and mostly too high, where guessing mid-gap is 25% off. Any that it didn't find in the gap (6) count as at its edge. That passed our mark. It gave no value for 2 more. The tests of the method as it's run here weren't blind: the calculation, and our rules for which values count, were refined after results on those cases had been seen, though nothing was fitted to them."}, "values": {"host_band_gap_eV": 5.89, "stable_charges": [2, 1, 0, -1, -2], "transition_levels": [{"charges": "+2/+1", "above_valence_band_eV": 1.4, "below_conduction_band_eV": 4.49}, {"charges": "+1/0", "above_valence_band_eV": 1.66, "below_conduction_band_eV": 4.24}, {"charges": "0/-1", "above_valence_band_eV": 3.04, "below_conduction_band_eV": 2.85}, {"charges": "-1/-2", "above_valence_band_eV": 3.84, "below_conduction_band_eV": 2.06}], "capture_of_a_carrier": {"charge_before": -1, "captures": "hole", "zero_phonon_line_eV": 3.04, "relaxation_energy_eV": 1.02, "mean_phonon_energy_meV": 58, "huang_rhys_factor": 17.6, "classical_barrier_to_nonradiative_capture_eV": 0.99, "emission_peak_if_radiative_eV": 2.02, "emission_width_at_300_K_eV": 0.64}}}}, "formation_energy_from_the_elements_in_mid_gap": {"about": "The guest comes from its element at 0 K, and any atom that it replaces returns to its own, so no compound limits their chemical potentials. The Fermi level is in the middle of HSE06's gap, and each method has its own lowest charge there. The elements have r²SCAN's structures and magnetic orders in each method, but for weak moments and moves worth under 0.05 eV, and any change that r²SCAN found in a larger supercell is added in each. Unless it's noted otherwise, the r²SCAN and rev-vdW-DF2 values are VASP's, shifted by our DFT code's difference from it on single points in r²SCAN. The HSE06 value comes from the same code and supercells as its levels, with no dispersion forces. The rev-vdW-DF2 value comes from single points in VASP on r²SCAN's structures and spins, at each charge within 0.5 eV of the lowest in r²SCAN. HSE06's and rev-vdW-DF2's formation energies haven't been checked against measurements.", "r²SCAN": {"program": "VASP, shifted towards our DFT code", "charge": 0, "energy_eV": 6.25}, "HSE06": {"program": "our DFT code", "charge": 0, "energy_eV": 6.76, "by_charge_with_fermi_level_at_valence_band_top_eV": {"+2": 4.64, "+1": 5.52, "0": 6.76, "−1": 9.17, "−2": 12.29}}, "rev-vdW-DF2": {"program": "VASP, shifted towards our DFT code", "charge": 0, "energy_eV": 6.12}, "agreement": {"on_the_sign": "they agree", "spread_eV": 0.64, "spread_as_percent_of_the_mean_size": 10}}, "explaining_quantities": {"about": "These are for the first supercell, and the charges that came out stable, except those whose energy is only an estimate. Each functional relaxes from the last one's structure, and stops once it's predicted to gain under 8 meV more (16 in r²SCAN, after its first step), so distances may be a few hundredths of an Å off its own minimum, or still the last one's. One k-point can split bonds that should be equal, by as much as 6% for a soft centre in a narrow gap, and so a splitting of that size doesn't show a real distortion. A guest's move off its site may be false too. Orbitals are Kohn–Sham ones at the supercell's one k-point, which misses the band edges, and count from that functional's own valence-band top with no correction for the cell's charge, so they aren't transition levels. The nearest atoms needn't all be bonded.", "host_band_edges_on_r²SCAN's_structure_with_the_mean_potentials_aligned": {"r²SCAN": {"valence_band_top_eV": 0.0, "conduction_band_bottom_eV": 3.54}, "HSE06": {"valence_band_top_eV": -0.8, "conduction_band_bottom_eV": 3.83}}, "host_static_permittivity_in_r²SCAN_principal_values": [12.3, 12.3, 18.1], "r²SCAN": {"moments_and_shares": "within VASP's atomic spheres", "nearest_atoms_of_the_replaced_atom_Å": {"O": [1.93, 1.93, 1.93, 2.07, 2.07, 2.07]}, "by_charge": {"+2": {"nearest_atoms_Å": {"O": [2.01, 2.01, 2.01, 2.01, 2.02, 2.02]}, "guest_off_its_site_Å": 0.16, "largest_move_of_a_host_atom_Å": 0.16, "the_cell's_moment_μB": 0, "highest_filled_orbital": {"eV": -0.17, "percent_on_the_guest": 0}, "lowest_empty_orbital": {"eV": 0.92, "percent_on_the_guest": 35}}, "+1": {"nearest_atoms_Å": {"O": [2.02, 2.02, 2.05, 2.05, 2.12, 2.17]}, "guest_off_its_site_Å": 0.09, "largest_move_of_a_host_atom_Å": 0.17, "the_cell's_moment_μB": 1, "moment_on_the_guest_μB": 0.32, "highest_filled_orbital": {"eV": 0.59, "percent_on_the_guest": 32}, "lowest_empty_orbital": {"eV": 1.12, "percent_on_the_guest": 37}}, "0": {"nearest_atoms_Å": {"O": [2.09, 2.09, 2.09, 2.17, 2.17, 2.17]}, "guest_off_its_site_Å": 0.02, "largest_move_of_a_host_atom_Å": 0.16, "the_cell's_moment_μB": 2, "moment_on_the_guest_μB": 0.76, "highest_filled_orbital": {"eV": 0.84, "percent_on_the_guest": 34}, "lowest_empty_orbital": {"percent_on_the_guest": 45}}, "-1": {"nearest_atoms_Å": {"O": [2.08, 2.09, 2.19, 2.25, 2.26, 2.39]}, "guest_off_its_site_Å": 0.12, "largest_move_of_a_host_atom_Å": 0.32, "the_cell's_moment_μB": 1, "moment_on_the_guest_μB": 0.47, "highest_filled_orbital": {"eV": 1.84, "percent_on_the_guest": 49}, "lowest_empty_orbital": {"eV": 2.34, "percent_on_the_guest": 53}}, "-2": {"nearest_atoms_Å": {"O": [2.13, 2.13, 2.13, 2.6, 2.6, 2.6]}, "guest_off_its_site_Å": 0.51, "largest_move_of_a_host_atom_Å": 0.36, "the_cell's_moment_μB": 0, "highest_filled_orbital": {"eV": 2.25, "percent_on_the_guest": 65}, "lowest_empty_orbital": {"eV": 4.88, "percent_on_the_guest": 1}}}}, "HSE06": {"moments_and_shares": "Hirshfeld's and Voronoi's, in our DFT code", "nearest_atoms_of_the_replaced_atom_Å": {"O": [1.93, 1.93, 1.93, 2.07, 2.07, 2.07]}, "by_charge": {"+2": {"guest_off_its_site_Å": 0.17, "largest_move_of_a_host_atom_Å": 0.19, "the_cell's_moment_μB": 0, "highest_filled_orbital": {"eV": -0.18, "percent_on_the_guest": 0}, "lowest_empty_orbital": {"eV": 2.14, "percent_on_the_guest": 32}}, "+1": {"nearest_atoms_Å": {"O": [1.99, 2.02, 2.02, 2.11, 2.16]}, "guest_off_its_site_Å": 0.09, "largest_move_of_a_host_atom_Å": 0.16, "the_cell's_moment_μB": 1, "moment_on_the_guest_μB": 0.33, "highest_filled_orbital": {"eV": 0.49, "percent_on_the_guest": 24}, "lowest_empty_orbital": {"eV": 2.3, "percent_on_the_guest": 36}}, "0": {"nearest_atoms_Å": {"O": [2.07, 2.07, 2.07, 2.15, 2.15, 2.16]}, "guest_off_its_site_Å": 0.02, "largest_move_of_a_host_atom_Å": 0.14, "the_cell's_moment_μB": 2, "moment_on_the_guest_μB": 0.82, "highest_filled_orbital": {"eV": 0.69, "percent_on_the_guest": 26}, "lowest_empty_orbital": {"eV": 3.12, "percent_on_the_guest": 42}}, "-1": {"nearest_atoms_Å": {"O": [2.06, 2.07, 2.18, 2.23, 2.24, 2.38]}, "guest_off_its_site_Å": 0.11, "largest_move_of_a_host_atom_Å": 0.3, "the_cell's_moment_μB": 1, "moment_on_the_guest_μB": 0.53, "highest_filled_orbital": {"eV": 1.64, "percent_on_the_guest": 37}, "lowest_empty_orbital": {"eV": 3.66, "percent_on_the_guest": 53}}, "-2": {"nearest_atoms_Å": {"O": [2.12, 2.12, 2.12, 2.59, 2.6, 2.6]}, "guest_off_its_site_Å": 0.5, "largest_move_of_a_host_atom_Å": 0.35, "the_cell's_moment_μB": 0, "highest_filled_orbital": {"eV": 2.12, "percent_on_the_guest": 55}, "lowest_empty_orbital": {"eV": 6.0, "percent_on_the_guest": 1}}}}, "DD-RSH-CAM": {"moments_and_shares": "Hirshfeld's and Voronoi's, in our DFT code", "nearest_atoms_of_the_replaced_atom_Å": {"O": [1.93, 1.93, 1.93, 2.07, 2.07, 2.07]}, "by_charge": {"+2": {"guest_off_its_site_Å": 0.16, "largest_move_of_a_host_atom_Å": 0.19, "the_cell's_moment_μB": 0, "highest_filled_orbital": {"eV": -0.2, "percent_on_the_guest": 0}, "lowest_empty_orbital": {"eV": 3.45, "percent_on_the_guest": 32}}, "+1": {"nearest_atoms_Å": {"O": [1.99, 2.0, 2.0, 2.13, 2.15]}, "guest_off_its_site_Å": 0.11, "largest_move_of_a_host_atom_Å": 0.17, "the_cell's_moment_μB": 1, "moment_on_the_guest_μB": 0.32, "highest_filled_orbital": {"eV": 0.31, "percent_on_the_guest": 21}, "lowest_empty_orbital": {"eV": 3.65, "percent_on_the_guest": 37}}, "0": {"nearest_atoms_Å": {"O": [2.08, 2.08, 2.08, 2.14, 2.14, 2.14]}, "guest_off_its_site_Å": 0.03, "largest_move_of_a_host_atom_Å": 0.14, "the_cell's_moment_μB": 2, "moment_on_the_guest_μB": 0.86, "highest_filled_orbital": {"eV": 0.41, "percent_on_the_guest": 20}, "lowest_empty_orbital": {"eV": 4.66, "percent_on_the_guest": 44}}, "-1": {"nearest_atoms_Å": {"O": [2.07, 2.08, 2.2, 2.22, 2.23, 2.37]}, "guest_off_its_site_Å": 0.1, "largest_move_of_a_host_atom_Å": 0.31, "the_cell's_moment_μB": 1, "moment_on_the_guest_μB": 0.58, "highest_filled_orbital": {"eV": 1.48, "percent_on_the_guest": 32}, "lowest_empty_orbital": {"eV": 5.32, "percent_on_the_guest": 58}}, "-2": {"nearest_atoms_Å": {"O": [2.13, 2.13, 2.14, 2.58, 2.58, 2.59]}, "guest_off_its_site_Å": 0.47, "largest_move_of_a_host_atom_Å": 0.36, "the_cell's_moment_μB": 0, "highest_filled_orbital": {"eV": 1.91, "percent_on_the_guest": 49}, "lowest_empty_orbital": {"eV": 7.32, "percent_on_the_guest": 1}}}}}, "structure": {"host": {"relaxed_in": "r²SCAN", "relaxed_by": "our DFT code", "cell": {"a": 4.986, "c": 13.444}, "sites": [["Ga", "12c", 0, 0, 0.1446], ["O", "18e", 0.3036, 0, 0.25]], "starting_structure": "a measured one from the Crystallography Open Database"}, "defect_in_r²SCAN": {"supercell_vectors_Å": [[-4.986, -8.635, 0.0], [-9.971, 0.0, 0.0], [-4.986, -2.878, -8.962]], "the_16_nearest_atoms_from_the_guest_by_charge_Å": {"+2": [["O", -1.76, 0.11, -0.96], ["O", 0.79, -1.59, -0.95], ["O", 0.98, 1.47, -0.96], ["O", 1.53, 0.04, 1.31], ["O", -0.73, -1.35, 1.31], ["O", -0.8, 1.31, 1.3], ["Ga", 0.0, 0.0, 2.84], ["Ga", 0.01, -2.96, 0.43], ["Ga", 2.56, 1.49, 0.43], ["Ga", -2.57, 1.48, 0.43], ["O", -1.49, -2.88, -0.97], ["O", 3.24, 0.15, -0.97], ["O", -1.74, 2.74, -0.97], ["Ga", -2.5, -1.48, -1.83], ["Ga", 2.53, -1.43, -1.83], ["Ga", -0.03, 2.91, -1.83]], "+1": [["O", 1.0, 1.49, -0.92], ["O", 0.8, -1.61, -0.92], ["O", -0.79, 1.32, 1.34], ["O", -0.73, -1.35, 1.35], ["O", -1.89, 0.15, -0.95], ["O", 1.6, 0.06, 1.46], ["Ga", 0.02, 0.0, 2.83], ["Ga", 2.54, 1.46, 0.51], ["Ga", -2.55, 1.46, 0.47], ["Ga", 0.01, -2.94, 0.49], ["O", 3.23, 0.14, -0.91], ["O", -1.51, -2.87, -0.91], ["O", -1.75, 2.75, -0.92], ["Ga", -0.03, 2.9, -1.76], ["Ga", 2.53, -1.43, -1.77], ["Ga", -2.52, -1.46, -1.76]], "0": [["O", -1.89, 0.15, -0.88], ["O", 0.82, -1.71, -0.88], ["O", 1.07, 1.57, -0.88], ["O", 1.58, 0.04, 1.48], ["O", -0.76, -1.39, 1.48], ["O", -0.82, 1.35, 1.48], ["Ga", 0.0, 0.0, 2.83], ["Ga", -2.52, 1.45, 0.57], ["Ga", 2.52, 1.46, 0.57], ["Ga", 0.01, -2.91, 0.57], ["O", -1.51, -2.87, -0.84], ["O", 3.24, 0.13, -0.84], ["O", -1.73, 2.75, -0.84], ["Ga", -2.51, -1.46, -1.69], ["Ga", 2.52, -1.45, -1.69], ["Ga", -0.01, 2.91, -1.69]], "-1": [["O", 0.86, -1.74, -0.76], ["O", 1.12, 1.6, -0.76], ["O", -2.04, 0.17, -0.76], ["O", -0.81, 1.36, 1.59], ["O", -0.75, -1.39, 1.61], ["O", 1.66, 0.06, 1.72], ["Ga", 0.03, 0.01, 2.88], ["Ga", 2.49, 1.43, 0.72], ["Ga", 0.02, -2.88, 0.7], ["Ga", -2.5, 1.43, 0.69], ["Ga", 0.0, 2.9, -1.54], ["Ga", -2.53, -1.44, -1.54], ["Ga", 2.54, -1.44, -1.55], ["O", -1.51, -2.86, -0.71], ["O", 3.25, 0.13, -0.7], ["O", -1.73, 2.76, -0.71]], "-2": [["O", -2.09, 0.14, -0.35], ["O", 1.18, 1.74, -0.35], ["O", 0.92, -1.89, -0.35], ["O", -0.82, 1.38, 2.04], ["O", -0.78, -1.42, 2.04], ["O", 1.62, 0.02, 2.04], ["Ga", -2.46, 1.41, 1.1], ["Ga", 2.45, 1.42, 1.11], ["Ga", 0.01, -2.84, 1.1], ["O", -0.76, 1.56, -2.53], ["O", -0.98, -1.45, -2.53], ["O", 1.74, -0.13, -2.53], ["Ga", 0.0, 2.92, -1.14], ["Ga", -2.52, -1.47, -1.14], ["Ga", 2.53, -1.46, -1.14], ["Ga", 0.0, 0.0, 3.16]]}}}, "notes": {"on all the methods": ["Charges from +2 to −4 were calculated, in a supercell of 80 atoms whose images lie 10.0 Å apart. There, at one mean-value k-point, away from Γ, VASP relaxed 62 defect structures with PBEsol, and then, with r²SCAN, the best at each charge that the defect held. A relaxation stops, often at its first step in the second functional, once it is predicted to gain under 4 meV more in the first or 8 meV in the second (16 after its first step), and that gain is counted. One that runs out of steps may have up to 50 meV left. The size correction (after Kumagai and Oba) uses a static permittivity of 12.3 to 18.1 by axis. Of the structures in PBEsol, 20 began from random distortions, at charges of +2, +1, 0, −1 and −2. Where PBEsol left other forms near the best there, the lowest few were relaxed in r²SCAN too. Last, four in PBEsol began from the best structure of a nearby charge. That stage found no clearly lower state that is counted.", "Only the nearest neighbours are listed, so longer bonds may be left out.", "Every value leaves out spin–orbit coupling, which in r²SCAN hardly changes the host's gap.", "The host was relaxed with its symmetry kept. On a coarser k-mesh that both codes took, VASP's gap with the supercell's PAW files differs from our DFT code's in HSE06 by −0.019 eV (−0.4%), and in DD-RSH-CAM by −0.041 eV (−0.7%). The conduction-band bottom is set by our DFT code's gap, so depths below it from VASP's cells would change by as much against VASP's own.", "DD-RSH-CAM's share of exact exchange comes from the electronic permittivity in r²SCAN, and wasn't made self-consistent. Fitted to the screening in the random-phase approximation on r²SCAN's bands, its inverse range is 1.53 Å⁻¹.", "The search can still miss a lower structure. In 91 settled defects of a random sample, twelve further random starting structures at each charge that they held lowered the least energy at some Fermi level by over 0.1 eV in 11, in r²SCAN's first supercell. The median of those falls was 0.4 eV (17% of the gap), and the largest 1.9 eV. Counting unstable charges too, 27 of 424 states fell by over 0.1 eV. This record's values include no such further random structures.", "To scale any error here, 0.1 eV is 2.2% of this crystal's gap in HSE06. The tests and other runs of ours that the methods' notes cite mostly used earlier builds of the programs."], "on r²SCAN": ["Aligned by the mean electrostatic potential, HSE06's valence-band top lies 0.80 eV below r²SCAN's, and its conduction-band bottom 0.29 eV above r²SCAN's, whose gap is 3.54 eV with the supercell's settings. Unless it is said below, a deep level stays put while those edges move, so its depth changes by that edge's shift.", "With r²SCAN, VASP also relaxed the states that are stable or nearly so in a larger supercell, of 190 atoms whose images lie 13.3 Å apart, and corrected them likewise. That changed their energies by −0.01 eV at +2, +0.02 eV at +1, −0.02 eV at 0, −0.09 eV at −1 and −0.24 eV at −2. The results include those changes, while the structures and the relaxation that follows a capture are the first cell's. Any other charge takes the change of the nearest one that was repeated. Counting from the valence-band top, the first cell alone gave (+2/+1) at 1.14 eV; (+1/0) at 1.63 eV; (0/−1) at 2.85 eV; (−1/−2) at 3.54 eV. A still larger cell might move (−1/−2) by up to as much again, either way.", "At a charge of −2, it has 4 O at 2.13 to 2.60 Å, where Ga had 6 O at 1.93 to 2.07 Å (of which 2 O are now 2.60 Å away), and lies 0.5 Å off the site. At a charge of −1, with one unpaired electron and 47% of the atoms' spin on one Ag, it has 6 O at 2.08 to 2.39 Å, where Ga had 6 O at 1.93 to 2.07 Å. At a charge of 0, with two unpaired electrons and 39% of the atoms' spin on one Ag, it has 6 O at 2.09 to 2.17 Å, where Ga had 6 O at 1.93 to 2.07 Å. At a charge of +1, with one unpaired electron and 77% of the atoms' spin on one Ag and two O, it has 6 O at 2.02 to 2.17 Å, where Ga had 6 O at 1.93 to 2.07 Å. At a charge of +2, it has 6 O at 2.01 Å, where Ga had 6 O at 1.93 to 2.07 Å.", "At a charge of −1 the defect can capture a hole from the valence-band top, which frees 2.78 eV. The atoms then move, by 2.1 amu^½ Å in mass-weighted distance, and give 0.92 eV to phonons, so the emission peaks at 1.86 eV. Of that relaxation, 0.37 eV is the correction for the cell's size, mostly for the ions' polarisation beyond it. The motion and its forces are only those within the cell. By the forces that set off that motion, the phonons' mean energy is 56 meV, and so the Huang–Rhys factor is 16. That makes the band 0.54 eV wide at half its height in the cold, and 0.60 eV at 300 K. The two states' parabolas cross 0.94 eV up, which is the classical barrier to capture without light. Any error in HSE06's gap passes into these energies. Stiff modes rule the phonons' mean energy, so the Huang–Rhys factor is a lower bound. This isn't the light of a transition within Ag's own d or f shells, which wasn't calculated. The hole is taken from its band's edge, though by this method it first traps itself in this crystal, by 0.56 eV, which would lower the zero-phonon line by as much. In our tests of an earlier version of this method in GaN, emission peaks were 0.15 to 0.9 eV too low, or 4 to 26% of its gap.", "At a charge of +2 at least one starting structure didn't settle, or moved atoms too far out for this cell, and is left out. Where Ag has a partly filled d or f shell, its levels are less sure, since r²SCAN misplaces such a shell.", "O₂ is taken as no richer than at 1000 K and 1 bar, and all else is at 0 K. With the Fermi level less than 0.01 eV above the valence-band top, or less than 0.19 eV below the conduction-band bottom, its energy is below zero, so it would form until it had pushed the Fermi level back.", "HSE06 often makes so wide a gap too narrow, by a few tenths of an eV or, in the widest, by over 2 eV, so levels may lie further from one edge or both than is given, and one just inside the true gap may be missed. The edges' error also passes into the formation energies of charged states, and of those with a shallow or localised carrier.", "The chemical potentials rest on energies at 0 K in r²SCAN, by our DFT code, of the elements, the host and any competing phases, each relaxed within its symmetry and searched for lower magnetic states in small cells. Those phases were picked from lists of known and predicted crystals by earlier calculations and learned potentials' estimates, so one may have been missed. Unmeasured cells that seem to be only the host with a little of the guest weren't counted."], "on HSE06": ["Our DFT code then relaxed the perfect cell and five of the defect's structures in HSE06, on the same lattice. The perfect cell's atoms hardly moved. The valence-band top and the gap of 4.64 eV are HSE06's by our DFT code for the crystal's own cell, whose atoms were relaxed likewise, but on a k-mesh and with its symmetry kept. That hardly changed the gap.", "At each structure's end our DFT code searched for a lower electronic state, with the net spin free. The atoms were held in that search, so it can miss a state that is lower only once they have moved. For the states that count it found none more than 0.03 eV lower.", "With r²SCAN, VASP also relaxed the states that are stable or nearly so in a larger supercell, of 190 atoms whose images lie 13.3 Å apart, and corrected them likewise. That changed their energies by −0.01 eV at +2, +0.02 eV at +1, −0.02 eV at 0, −0.09 eV at −1 and −0.24 eV at −2. HSE06 wasn't run in that cell, and its energies at those charges are given the same changes. A still larger cell might move a level by up to as much again, either way. Any other charge takes the change of the nearest one that was repeated.", "As the Fermi level rises through the gap, the defect's charge goes from +2 to +1, then 0, then −1, then −2. (+2/+1) lies 0.88 eV above the valence-band top and 3.76 eV below the conduction-band bottom. (+1/0) lies 1.24 eV above the valence-band top and 3.40 eV below the conduction-band bottom. (0/−1) lies 2.40 eV above the valence-band top and 2.23 eV below the conduction-band bottom. (−1/−2) lies 3.12 eV above the valence-band top and 1.51 eV below the conduction-band bottom.", "Counting from the valence-band top, the study from r²SCAN's energies, in the same gap, has (+2/+1) at 1.16 eV; (+1/0) at 1.59 eV; (0/−1) at 2.78 eV; (−1/−2) at 3.39 eV.", "At a charge of −2, it has 3 O at 2.12 Å, where Ga had 6 O at 1.93 to 2.07 Å (of which 3 O are now 2.59 Å away), and lies 0.5 Å off the site. At a charge of −1, with one unpaired electron and 52% of the atoms' spin on one Ag, it has 6 O at 2.06 to 2.38 Å, where Ga had 6 O at 1.93 to 2.07 Å. At a charge of 0, with two unpaired electrons and 41% of the atoms' spin on one Ag, it has 6 O at 2.07 to 2.16 Å, where Ga had 6 O at 1.93 to 2.07 Å.", "The defect's own relaxation in HSE06 gained 0.06 eV at +2, 0.03 eV at +1, 0.01 eV at 0, 0.01 eV at −1 and 0.02 eV at −2.", "At a charge of −1 the defect can capture a hole from the valence-band top, which frees 2.40 eV. The atoms then move, by 2.0 amu^½ Å in mass-weighted distance, and give 0.96 eV to phonons, so the emission peaks at 1.45 eV. Of that relaxation, 0.37 eV is the correction for the cell's size, mostly for the ions' polarisation beyond it. The motion and its forces are only those within the cell. By the forces that set off that motion, the phonons' mean energy is 56 meV, and so the Huang–Rhys factor is 17. That makes the band 0.54 eV wide at half its height in the cold, and 0.61 eV at 300 K. The two states' parabolas cross 0.55 eV up, which is the classical barrier to capture without light. Any error in HSE06's gap passes into these energies. Stiff modes rule the phonons' mean energy, so the Huang–Rhys factor is a lower bound. This isn't the light of a transition within Ag's own d or f shells, which wasn't calculated. This hybrid's light, as it's calculated here, wasn't checked against measurement.", "At a charge of +2 at least one starting structure didn't settle, or moved atoms too far out for this cell, and is left out. Where Ag has a partly filled d or f shell, its levels are less sure, since its starting structures and spins come from semilocal functionals, and a hybrid too can misplace such a shell.", "HSE06 often makes so wide a gap too narrow, by a few tenths of an eV or, in the widest, by over 2 eV, so levels may lie further from one edge or both than is given, and one just inside the true gap may be missed."], "on DD-RSH-CAM": ["Our DFT code then relaxed the perfect cell and five of the defect's structures in DD-RSH-CAM, on the same lattice. The perfect cell's atoms moved by up to 0.01 Å, which gained 0.00 eV, and the defect's structures were given the same moves beforehand. The valence-band top and the gap of 5.89 eV are DD-RSH-CAM's by our DFT code for the crystal's own cell, whose atoms were relaxed likewise, but on a k-mesh and with its symmetry kept. That hardly changed the gap. DD-RSH-CAM's share of exact exchange falls from 100% at short range to 25% at long range, which is the inverse of the crystal's electronic permittivity, and is half way between at 0.3 Å.", "At each structure's end our DFT code searched for a lower electronic state, with the net spin free. The atoms were held in that search, so it can miss a state that is lower only once they have moved. For the states that count it found none more than 0.03 eV lower.", "With r²SCAN, VASP also relaxed the states that are stable or nearly so in a larger supercell, of 190 atoms whose images lie 13.3 Å apart, and corrected them likewise. That changed their energies by −0.01 eV at +2, +0.02 eV at +1, −0.02 eV at 0, −0.09 eV at −1 and −0.24 eV at −2. DD-RSH-CAM wasn't run in that cell, and its energies at those charges are given the same changes. A still larger cell might move a level by up to as much again, either way. Any other charge takes the change of the nearest one that was repeated.", "As the Fermi level rises through the gap, the defect's charge goes from +2 to +1, then 0, then −1, then −2. (+2/+1) lies 1.40 eV above the valence-band top and 4.49 eV below the conduction-band bottom. (+1/0) lies 1.66 eV above the valence-band top and 4.24 eV below the conduction-band bottom. (0/−1) lies 3.04 eV above the valence-band top and 2.85 eV below the conduction-band bottom. (−1/−2) lies 3.84 eV above the valence-band top and 2.06 eV below the conduction-band bottom.", "Counting from the valence-band top, the study from r²SCAN's energies, in HSE06's gap of 4.6 eV, has (+2/+1) at 1.16 eV; (+1/0) at 1.59 eV; (0/−1) at 2.78 eV; (−1/−2) at 3.39 eV. That puts (+2/+1) 3.47 eV, (+1/0) 3.05 eV, (0/−1) 1.86 eV and (−1/−2) 1.25 eV below HSE06's conduction-band bottom.", "At a charge of −2, it has 6 O at 2.13 to 2.59 Å, where Ga had 6 O at 1.93 to 2.07 Å, and lies 0.5 Å off the site. At a charge of −1, with one unpaired electron and 55% of the atoms' spin on one Ag, it has 6 O at 2.07 to 2.37 Å, where Ga had 6 O at 1.93 to 2.07 Å. At a charge of 0, with two unpaired electrons and 42% of the atoms' spin on one Ag, it has 6 O at 2.08 to 2.14 Å, where Ga had 6 O at 1.93 to 2.07 Å.", "The defect's own relaxation in DD-RSH-CAM gained 0.12 eV at +2, 0.07 eV at +1, 0.03 eV at 0, 0.03 eV at −1 and 0.04 eV at −2.", "At a charge of −1 the defect can capture a hole from the valence-band top, which frees 3.04 eV. The atoms then move, by 2.1 amu^½ Å in mass-weighted distance, and give 1.02 eV to phonons, so the emission peaks at 2.02 eV. Of that relaxation, 0.38 eV is the correction for the cell's size, mostly for the ions' polarisation beyond it. The motion and its forces are only those within the cell. By the forces that set off that motion, the phonons' mean energy is 58 meV, and so the Huang–Rhys factor is 18. That makes the band 0.57 eV wide at half its height in the cold, and 0.64 eV at 300 K. The two states' parabolas cross 0.99 eV up, which is the classical barrier to capture without light. Any error in DD-RSH-CAM's gap passes into these energies. Stiff modes rule the phonons' mean energy, so the Huang–Rhys factor is a lower bound. This isn't the light of a transition within Ag's own d or f shells, which wasn't calculated. This hybrid's light, as it's calculated here, wasn't checked against measurement.", "At a charge of +2 at least one starting structure didn't settle, or moved atoms too far out for this cell, and is left out. Where Ag has a partly filled d or f shell, its levels are less sure, since its starting structures and spins come from semilocal functionals, and a hybrid too can misplace such a shell.", "In our tests on oxides of Zn, Cd or main-group metals, DD-RSH-CAM's gap was usually wider than the measured one, in nine of them by 0.7 eV on average. So this gap may be too wide, and levels may lie nearer one edge or both than is given."]}, "run_times": ["HSE06 single point, with a search for lower states, in our DFT code, 2 runs (80 atoms): 212 to 503 s each on 8 vCPUs (AMD EPYC).", "HSE06 relaxation, with a search for lower states, in our DFT code, 6 runs (80 atoms): 111 to 1,016 s each on 8 vCPUs (AMD EPYC, Intel Xeon).", "HSE06 band edges of the host in our DFT code (10 atoms): 11 s on 16 vCPUs (AMD EPYC).", "HSE06 relaxation of the host's own cell in our DFT code (10 atoms): 19 s on 8 vCPUs (AMD EPYC).", "DD-RSH-CAM single point, with a search for lower states, in our DFT code, 2 runs (80 atoms): 341 to 582 s each on 8 vCPUs (AMD EPYC).", "DD-RSH-CAM relaxation, with a search for lower states, in our DFT code, 6 runs (80 atoms): 235 to 2,164 s each on 8 vCPUs (AMD EPYC, Intel Xeon).", "DD-RSH-CAM band edges of the host in our DFT code (10 atoms): 16 s on 16 vCPUs (AMD EPYC).", "DD-RSH-CAM relaxation of the host's own cell in our DFT code (10 atoms): 51 s on 8 vCPUs (AMD EPYC).", "DD-RSH-CAM band edges of the host in our DFT code (10 atoms): 34 s on 8 vCPUs (AMD EPYC).", "HSE06 single point of a reference in our DFT code, 2 runs (1 to 4 atoms): 16 to 37 s each on 8 vCPUs (AMD EPYC).", "r²SCAN single point, with a search for lower states, in our DFT code, 6 runs (80 atoms): 33 to 267 s each on 8 vCPUs (AMD EPYC, Intel Xeon).", "r²SCAN single point of a reference in our DFT code, 2 runs (1 to 4 atoms): 4 s each on 8 vCPUs (AMD EPYC).", "G₀W₀ of the host in our DFT code (10 atoms): 5 s on 16 vCPUs (AMD EPYC).", "G₀W₀ of a doped supercell in our DFT code, 2 runs (80 atoms): 68 to 70 s each on 16 vCPUs (AMD EPYC)."]}